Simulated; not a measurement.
{"formula": "Ag2ZnSiSe4", "space_group": "I-4", "property": "Raman spectrum", "method": {"name": "harmonic modes at Γ, from force constants, Born charges and Raman tensors by perturbation theory in r²SCAN, with Placzek's formula for a powder's areas at 532 nm and 300 K, off resonance", "program": "The DFT code, with our own scripts for the modes, their symmetries and their areas", "known_error": "In our tests on 40 insulators, half of 110 measured Raman lines were met within 1.4%, and nine in ten within 7%; the line of largest area was the one that is measured strongest in 8 of 10 crystals (whose spectra we took from memory), and no efficiency was set against a measured one."}, "notes": ["Strongest means of largest area. Widths aren't calculated, and a narrow line may stand taller.", "Only a few kinds of bond are examined in naming a mode's motion, so it may also stretch others.", "The remaining notes are on the crystal's structure and ground state.", "r²SCAN puts Cu's and Ag's filled d levels too high, so such a compound's gap is typically 0.6 to 1.1 eV too narrow, and can close."], "caution": "Some of these results are doubtful; see the notes after them.", "values": {"lines_allowed_by_symmetry": 15, "strongest_line_cm-1": 221, "strongest_line_percent_of_area": 34, "strongest_line_efficiency_1e-9_per_cm_per_sr": 1900, "total_efficiency_1e-9_per_cm_per_sr": 5400, "lines": [{"frequency_cm-1": 22, "symmetry": "E", "area_percent_of_strongest": null, "kinetic_energy_and_motion": "Ag 64%, Se 31%"}, {"frequency_cm-1": 51, "symmetry": "B", "area_percent_of_strongest": 4, "kinetic_energy_and_motion": "Ag 70%, Zn 15%"}, {"frequency_cm-1": 59, "symmetry": "B", "area_percent_of_strongest": 26, "kinetic_energy_and_motion": "Ag 65%, Se 19%"}, {"frequency_cm-1": 85, "symmetry": "E", "area_percent_of_strongest": 5, "kinetic_energy_and_motion": "Ag 43%, Se 28%, Zn 23%"}, {"frequency_cm-1": 128, "symmetry": "E", "area_percent_of_strongest": 19, "kinetic_energy_and_motion": "Se 47%, Ag 32%, Zn 17%"}, {"frequency_cm-1": 140, "symmetry": "B", "area_percent_of_strongest": 11, "kinetic_energy_and_motion": "Se 50%, Zn 29%, Ag 21%"}, {"frequency_cm-1": 152, "symmetry": "A", "area_percent_of_strongest": 4, "kinetic_energy_and_motion": "Se 100%"}, {"frequency_cm-1": 158, "symmetry": "E", "area_percent_of_strongest": 23, "kinetic_energy_and_motion": "Se 68%, Ag 25%"}, {"frequency_cm-1": 166, "symmetry": "B", "area_percent_of_strongest": 14, "kinetic_energy_and_motion": "Se 84%"}, {"frequency_cm-1": 167, "symmetry": "A", "area_percent_of_strongest": 61, "kinetic_energy_and_motion": "Se 100%"}, {"frequency_cm-1": 211, "symmetry": "E", "area_percent_of_strongest": 18, "kinetic_energy_and_motion": "Se 60%, Zn 39%"}, {"frequency_cm-1": 212, "symmetry": "B", "area_percent_of_strongest": 5, "kinetic_energy_and_motion": "Se 67%, Zn 31%"}, {"frequency_cm-1": 221, "symmetry": "A", "area_percent_of_strongest": 100, "kinetic_energy_and_motion": "Se 100%"}, {"frequency_cm-1": 388, "symmetry": "B", "area_percent_of_strongest": "<1", "kinetic_energy_and_motion": "Si 84%, Se 16%; stretches Si–Se"}, {"frequency_cm-1": 395, "symmetry": "E", "area_percent_of_strongest": "<1", "kinetic_energy_and_motion": "Si 83%, Se 16%; stretches Si–Se"}], "optical_modes_by_where_symmetry_allows_them": {"Raman": "3A", "Raman and infrared": "6B + 6E"}, "mean_electronic_permittivity": 7.05}, "structure": {"cell": {"a": 5.981, "c": 10.79}, "sites": [["Ag", "2a", 0, 0, 0], ["Ag", "2c", 0, 0.5, 0.25], ["Zn", "2b", 0, 0, 0.5], ["Si", "2d", 0, 0.5, 0.75], ["Se", "8g", 0.2096, 0.2645, 0.6295]], "relaxed_in": "r²SCAN", "starting_structure": "a calculated one, made by putting other elements into a structure from the Materials Project or the Crystallography Open Database and relaxing it with the learned potential PET-OMat"}, "ground_state": {"method": "r²SCAN", "program": "dft", "energy_above_hull_meV_per_atom": 6, "magnetic_order": "none"}, "notes_on_the_results": {"notes": ["Its lines under 50 cm⁻¹ aren't counted among the strongest, in the shares or in the efficiencies. They lie close to the laser's own line, and their areas go nearly as the inverse square of an unsure frequency. As calculated, and in percent of the strongest line above 50 cm⁻¹, the area is 5 at 22 cm⁻¹.", "In the vibration at 221 cm⁻¹, with the largest move of an atom taken as 0.1 Å, the first-order changes of length include +0.10 Å for Si–Se (2.29 Å long), −0.06 Å for Zn–Se (2.45 Å long) and −0.03 Å for Ag–Se (2.64 to 2.69 Å long).", "For the three strongest lines above 50 cm⁻¹, the sites with at least 15% of the kinetic energy are: Se (100%) in the A line at 221 cm⁻¹; Se (100%) in the A line at 167 cm⁻¹; Ag2 (64%) and Se (19%) in the B line at 59 cm⁻¹. An element's sites are numbered in the structure's order.", "With a least direct gap of only 1.40 eV in r²SCAN, the Raman strengths are rough, and in our test a gap of 1.2 eV gave ZnO the wrong strongest line. They grow fast as a gap narrows, so any error in the gap shows in them, and a laser of 2.33 eV that is near the real gap, or above it, gives other strengths, by resonance.", "Polar modes are given at their transverse frequencies, with only the Raman area that is scattered within about 15 cm⁻¹ of those. Their longitudinal and oblique waves scatter at other frequencies, up to 413 cm⁻¹, and are left out of the lines, the total and the shares.", "A separate calculation of its harmonic spectrum, by frozen waves, found no imaginary mode at its own wavevectors."]}, "run_times": {"this_property": ["r²SCAN DFPT Γ-point phonons, permittivity and Born charges with their ground state (8 atoms, 128 k-points, further k-points of its own for the field's response): 70 s on 16 vCPUs (AMD EPYC).", "r²SCAN DFPT Raman tensors and χ⁽²⁾ with their ground state (8 atoms, 4×4×4 k-mesh, 8×8×8 k-mesh for the density and further k-points of its own for the field's response): 7.4 min on 16 vCPUs (AMD EPYC).", "Together these used 2.3 vCPU-hours."]}}